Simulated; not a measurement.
{"formula": "SrLaCuSeS2", "space_group": "Cmcm", "property": "phonon spectrum", "method": {"name": "harmonic phonons by finite displacements in r²SCAN+rVV10", "program": "Our DFT code for the forces and phonopy 4.13 for the interpolation, with our own scripts for the force constants and sums", "known_error": "In our tests of r²SCAN, 11 of 136 crystals with a measured structure had an imaginary mode, and in 7 crystals whose lowest mode was at 20i to 73i cm⁻¹, VASP's lay within 9 cm⁻¹ of it."}, "notes": ["The force constants are from frozen waves at 6 distinct wavevectors, on a superlattice that is at least 8 Å across.", "The LO–TO splitting is from Born charges and ε∞ found by perturbation theory in our DFT code with r²SCAN.", "The optical frequencies at Γ are without the shift of the longitudinal modes.", "The zone's boundary is listed only where a wave doubles the cell.", "The dispersion's lines are in the reciprocal axes of the conventional cell, and run from Γ up to the wave that doubles the primitive cell. A point with * is interpolated, which is least sure for the lowest branches, and can make a real mode imaginary. At ζ = 0 the longitudinal modes have their shift for that direction. On a superlattice under 10 Å across, a low mode with * can be off by half or more, as one was in our test of HfVGe.", "A negative frequency is an imaginary one.", "Wavevectors q are in the reciprocal axes of the conventional cell. After ≡ comes the shortest equivalent one.", "The remaining notes are on the crystal's structure and ground state.", "r²SCAN+rVV10 puts Cu's and Ag's filled d levels too high, so such a compound's gap is typically 0.6 to 1.1 eV too narrow, and can close."], "caution": "Some of these results are doubtful; see the notes after them.", "values": {"has_imaginary_modes": true, "most_imaginary_frequency_cm-1": -31, "most_imaginary_at": "q = (1, 0, 0) ≡ (0, 1, 0)", "highest_frequency_cm-1": 295, "optical_frequencies_at_gamma_cm-1": [49, 62, 68, 70, 70, 82, 99, 100, 103, 106, 110, 120, 125, 131, 139, 145, 146, 164, 168, 170, 172, 196, 203, 210, 213, 218, 242, 242, 247, 260, 261, 267, 276], "highest_longitudinal_frequency_at_gamma_cm-1": 295, "frequencies_at_zone_boundary_cm-1": {"q = (1, 0, 0) ≡ (0, 1, 0)": [-31, 31, 53, 69, 73, 74, 75, 76, 80, 82, 92, 95, 97, 106, 107, 119, 131, 144, 147, 164, 164, 170, 174, 182, 198, 205, 210, 211, 218, 230, 253, 254, 260, 262, 275, 282], "q = (0, 0, 1/2)": [17, 17, 37, 37, 60, 60, 79, 79, 91, 91, 104, 104, 109, 109, 118, 118, 132, 132, 145, 145, 165, 165, 183, 183, 199, 199, 216, 216, 244, 244, 250, 250, 262, 262, 273, 273], "q = (1, 0, 1/2) ≡ (0, 1, 1/2)": [39, 39, 60, 60, 65, 65, 75, 75, 85, 85, 95, 95, 97, 97, 111, 111, 141, 141, 146, 146, 174, 174, 178, 178, 200, 200, 215, 215, 225, 225, 254, 254, 263, 263, 275, 275], "q = (1/2, 1/2, 0)": [55, 71, 73, 75, 79, 82, 91, 92, 93, 95, 97, 109, 112, 112, 128, 133, 138, 158, 160, 162, 164, 169, 172, 178, 208, 211, 221, 230, 236, 242, 245, 248, 253, 256, 259, 270], "q = (1/2, 1/2, 1/2)": [72, 72, 74, 74, 80, 80, 92, 92, 94, 94, 99, 99, 111, 111, 127, 127, 146, 146, 162, 162, 172, 172, 174, 174, 210, 210, 226, 226, 238, 238, 247, 247, 254, 254, 265, 265]}, "dispersion_cm-1": {"(ζ, 0, 0)": {"ζ = 0": [0, 0, 0, 49, 62, 68, 70, 70, 84, 99, 100, 103, 106, 110, 120, 125, 131, 139, 145, 153, 165, 168, 170, 172, 196, 210, 213, 218, 242, 243, 247, 260, 261, 267, 276, 281], "ζ = 1/2*": [55, 70, 73, 78, 79, 80, 91, 92, 92, 94, 97, 108, 111, 117, 123, 133, 146, 152, 162, 163, 163, 169, 172, 177, 208, 212, 222, 229, 238, 240, 246, 247, 254, 254, 259, 270], "ζ = 1": [-31, 31, 53, 69, 73, 74, 75, 76, 80, 82, 92, 95, 97, 106, 107, 119, 131, 144, 147, 164, 164, 170, 174, 182, 198, 205, 210, 211, 218, 230, 253, 254, 260, 262, 275, 282]}, "(0, ζ, 0)": {"ζ = 0": [0, 0, 0, 49, 62, 68, 70, 70, 83, 100, 103, 103, 106, 110, 120, 125, 134, 145, 146, 148, 165, 168, 170, 187, 196, 203, 210, 213, 218, 242, 243, 260, 261, 265, 267, 295], "ζ = 1/2*": [-16, 34, 36, 45, 67, 68, 70, 77, 80, 97, 98, 100, 102, 108, 109, 127, 134, 145, 146, 153, 166, 170, 171, 185, 197, 204, 210, 212, 218, 234, 251, 256, 261, 262, 271, 289], "ζ = 1": [-31, 31, 53, 69, 73, 74, 75, 76, 80, 82, 92, 95, 97, 106, 107, 119, 131, 144, 147, 164, 164, 170, 174, 182, 198, 205, 210, 211, 218, 230, 253, 254, 260, 262, 275, 282]}, "(0, 0, ζ)": {"ζ = 0": [0, 0, 0, 51, 62, 68, 70, 70, 83, 99, 103, 106, 109, 110, 120, 125, 131, 139, 145, 146, 165, 168, 172, 187, 196, 203, 213, 218, 242, 242, 247, 260, 261, 264, 267, 276], "ζ = 5/24*": [-5, 16, 25, 44, 54, 70, 73, 76, 82, 100, 103, 106, 109, 110, 118, 127, 127, 137, 145, 146, 165, 167, 176, 186, 196, 202, 213, 218, 243, 243, 246, 258, 260, 263, 269, 275], "ζ = 1/4*": [-5, 19, 28, 44, 52, 69, 74, 78, 82, 100, 103, 105, 108, 110, 118, 125, 128, 136, 145, 146, 165, 167, 177, 186, 196, 201, 214, 218, 243, 244, 246, 257, 261, 263, 270, 275], "ζ = 1/2": [17, 17, 37, 37, 60, 60, 79, 79, 91, 91, 104, 104, 109, 109, 118, 118, 132, 132, 145, 145, 165, 165, 183, 183, 199, 199, 216, 216, 244, 244, 250, 250, 262, 262, 273, 273]}}, "density_of_states": {"bin_width_cm-1": 20, "percent_of_modes": [0, 1, 4, 11, 13, 11, 7, 6, 13, 0, 7, 7, 13, 6, 0], "percent_imaginary": 0.1}, "mean_frequency_cm-1": null, "zero_point_energy_meV_per_atom": null, "vibrational_entropy_J_per_K_mol_atoms": null, "isochoric_heat_capacity_J_per_K_mol_atoms": null}, "structure": {"cell": {"a": 4.081, "b": 13.135, "c": 11.086}, "sites": [["Sr", "4c", 0, 0.2392, 0.25], ["La", "4a", 0, 0, 0], ["Cu", "4c", 0, 0.5286, 0.25], ["Se", "4c", 0, 0.9163, 0.25], ["S", "8f", 0, 0.3635, 0.5847]], "relaxed_in": "r²SCAN+rVV10", "starting_structure": "a calculated one from the Open Quantum Materials Database"}, "ground_state": {"method": "r²SCAN+rVV10", "program": "our DFT code", "energy_above_hull_meV_per_atom": 46, "magnetic_order": "none"}, "notes_on_the_results": {"notes": ["There are imaginary modes at 1 of the 6 wavevectors that were calculated. The lowest calculated mode is 31i cm⁻¹ at the zone-boundary point q = (1, 0, 0) ≡ (0, 1, 0). It has 44% of its kinetic energy on Sr, 30% on La and 19% on S. Sr moves furthest. So the crystal would distort at 0 K, unless zero-point motion prevents it. Heat can make such a structure stable, which harmonic phonons can't show.", "The sums over the modes don't count as values, since they need every mode to be real. With every imaginary mode, which is 0.1% of all, taken as a real one of the same size, the sums over the zone give a mean frequency of 154 cm⁻¹, a zero-point energy of 28.7 meV per atom, and at 298 K an entropy of 36.1 and a heat capacity of 23.6 J/(K·mol of atoms). The lowest gap in the spectrum runs from 187 to 196 cm⁻¹."]}, "run_times": {"this_property": ["Our DFT code, r²SCAN+rVV10 single point (12 atoms, 96 k-points): 21 s on 4 vCPUs (AMD EPYC).", "Our DFT code, r²SCAN+rVV10 single point, 55 runs: from 13 s (12 atoms, 96 k-points) to 41 s (24 atoms, 48 k-points) on 16 vCPUs, summing to 23 min.", "Our DFT code, r²SCAN DFPT permittivity and Born charges with their ground state (12 atoms, 81 k-points, further k-points of its own for the field's response): 50 s on 16 vCPUs (AMD EPYC).", "phonopy, phonon spectrum and thermal properties from given force constants (12 atoms): 3 s on 4 vCPUs (AMD EPYC).", "phonopy, phonon density of states from given force constants (12 atoms): 2 s on 4 vCPUs (AMD EPYC).", "phonopy, phonon dispersion from given force constants (12 atoms): 2 s on 4 vCPUs (AMD EPYC).", "Together these used 6.5 vCPU-hours."]}}